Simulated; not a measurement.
{"formula": "CaLaAl3O7", "space_group": "Cmm2", "property": "spin–orbit splittings at the band edges", "method": {"name": "r²SCAN with spin–orbit coupling", "program": "dft", "known_error": "In our tests on 11 semiconductors with no atom heavier than tellurium, r²SCAN's split-off energies were typically 5% under the measured ones (in Carrier and Wei, arXiv:cond-mat/0403409), while its gaps are usually too narrow, and its spin splittings have had only one test against measurement (Sakano et al., arXiv:1205.3005)."}, "notes": ["The bands, and so the gap, were made self-consistent with spin–orbit coupling, with no atom moved.", "Coordinates of k are in the reciprocal axes of the conventional cell.", "The remaining notes are on the crystal's structure and ground state.", "The gap in r²SCAN is typically 20 to 30% too narrow, by our tests."], "values": {"r²SCAN_gap_without_the_coupling_eV": 5.06, "r²SCAN_gap_with_the_coupling_eV": 5.05, "valence_top_at": "zone-boundary point k = (0, 1, 0.5)", "conduction_bottom_at": "Γ", "valence_spin_splitting_meV": 0, "valence_spin_splitting_coefficient_α_eV_Å": "under 0.05", "conduction_spin_splitting_meV": 0, "conduction_spin_splitting_coefficient_α_eV_Å": "under 0.05"}, "structure": {"cell": {"a": 10.894, "b": 11.169, "c": 5.151}, "sites": [["Ca", "4d", 0.1588, 0, 0], ["La", "4e", 0, 0.3353, 0.0237], ["Al", "4c", 0.25, 0.25, 0.5251], ["Al", "4d", 0.3523, 0, 0.5559], ["Al", "4e", 0, 0.1396, 0.4767], ["O", "2a", 0, 0, 0.3288], ["O", "2b", 0, 0.5, 0.6917], ["O", "4d", 0.3586, 0, 0.2191], ["O", "4e", 0, 0.1406, 0.813], ["O", "8f", 0.1238, 0.2151, 0.3284], ["O", "8f", 0.2126, 0.3755, 0.7154]], "relaxed_in": "r²SCAN", "starting_structure": "a calculated one from the Alexandria database"}, "ground_state": {"method": "r²SCAN", "program": "dft", "energy_above_hull_meV_per_atom": 13, "magnetic_order": "none"}, "notes_on_the_results": {"notes": ["Without the coupling, neither edge is a threefold level that lies clear of the other bands, so no split-off energy is given.", "Spins at the valence edge: the band's two branches lie within 1 meV of each other. Near the zone-boundary point k = (0, 1, 0.5) they have no splitting that is linear in k, or one with a coefficient under 0.05 eV Å. The fit gives about 0.019, which is too small to be resolved here.", "Spins at the conduction edge: the band's two branches lie within 1 meV of each other. Near Γ they have no splitting that is linear in k, or one with a coefficient under 0.05 eV Å. The fit gives about 0.008, which is too small to be resolved here."]}, "run_times": {"this_property": ["r²SCAN+SOC single point with band energies (24 atoms, 32 k-points, with a search for the band edges over many further k-points): 69 s on 16 vCPUs (AMD EPYC)."]}}